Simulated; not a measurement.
{"fragment": "BHOH", "formula": "BH2O", "face": "W(110)", "about": "Part of a network of reactions for the thermal atomic layer deposition of W on itself. The slab was cut from the crystal at rev-vdW-DF2's lattice (a = 3.172 Å), and is 6.7 Å thick, with its lowest 50% of atoms held. In rev-vdW-DF2's tests of this slab with Cl, CO and an adatom, a finer k-mesh than the energies' moved an energy of adsorption by up to 0.04 eV (2.1%), a wider cell (where the site was the same) by 0.010 eV (0.5%), and more held layers by 0.02 eV (0.8%), where the percentages are of those energies' mean size.", "method": "Plane-wave PAW DFT. rev-vdW-DF2 made the structures and vibrations, from starts that learned potentials proposed, and r²SCAN+rVV10, optB88-vdW and RPBE are single points on those structures. optB88-vdW is close kin to rev-vdW-DF2, so their agreement shows little, and RPBE has no dispersion, so it binds large fragments too weakly. A star marks what is adsorbed. Each fragment is alone in its cell on a clean face, where a film that grows is crowded and rough. Energies are electronic, with no zero-point energy unless they say so. The slab is W64, with its lowest 32 atoms held, in a cell of 1.14 nm² by 22.5 Å, with a dipole correction. Its k-mesh is 3×3 for structures and 3×3 for energies, which are extrapolated from a Gaussian smearing of 0.2 eV. Each energy had a search for lower electronic states. rev-vdW-DF2's also tested for a magnet, and the other methods have spin only where it found one. Free molecules and solids were relaxed in rev-vdW-DF2 too, in cells and meshes of their own, and each method has one cutoff for them and the slab. Atoms count as bonded within 1.22 times the sum of their covalent radii plus 0.1 Å, and hollows of different stacking aren't told apart. Wavenumbers are with the slab held still, so by the reduced mass the stretch of a bond to one of its atoms is too low, by up to about half where that atom is much the lighter.", "search": "The learned potential PET-MAD relaxed 40 starts, which were made by docking it at random sites. It then tried 16 changes to the lowest. Another learned potential relaxed 96 more starts. DFT relaxed 5 of the proposed structures.", "known_errors": ["Against 9 binding energies of H, O and small molecules on Ru, Rh and Ir, derived from measurements, the mean absolute error was 0.33 eV (29% of the mean size) in rev-vdW-DF2, 0.49 (43%) in r²SCAN+rVV10, 0.33 (29%) in optB88-vdW and 0.29 (25%) in RPBE. In rev-vdW-DF2, all of them were too strong. RPBE's error is mostly that of NH₃ and two alkanes, which it binds too weakly or not at all. In rev-vdW-DF2, 7 differences between them of over 0.2 eV (0.61 on average) were 25% off, and 100% had the right sign. So rev-vdW-DF2 missed our pass mark (0.2 eV and 25%, with differences under 50% off and 85% right in sign). Trends between faces are barely tested. No measured case had a halogen, a precursor or a large ligand, or was on Mo or a compound.", "A random 75 early fragments were searched again, about three times as hard and from another seed. In rev-vdW-DF2 that found a state over 0.1 eV lower (3% of a mean formation energy) in 6 of them, by at most 0.8 eV. The larger ones among them had had about 50 to 65 starts on PET-MAD, where later ones have 112."], "formation_energy_eV": {"reaction": "BH3(g) + H2O(g) → BHOH* + 1.5 H2(g)", "rev-vdW-DF2": -3.16, "r²SCAN+rVV10": -3.41, "optB88-vdW": -3.03, "RPBE": -2.62, "range": "0.79 eV, 26% of their mean size (0.38 eV without RPBE)", "signs": "agree"}, "in_rev-vdW-DF2": {"bonded": "B to 3 W; H to 1 W", "bonds_to_the_slab_Å": {"B1–W(s)": [2.21, 2.44, 2.52], "H2–W(s)": [1.84]}, "own_bonds_Å": {"B1–H2": 1.35, "B1–O3": 1.37, "O3–H4": 0.97}, "bader_charge_e": -0.51, "bader_charges_e": {"B1": 0.74, "H2": -0.48, "O3": -1.35, "H4": 0.57}, "work_function_eV": {"clean": 5.02, "with_it": 5.0}, "d_band_centre_of_the_bonded_atoms_when_clean_eV": 0.0, "largest_move_of_a_slab_atom_Å": 0.06, "wavenumbers_cm-1": "72 133 231 300 369 385 474 956 1217 1529 1696 3661", "poses_and_their_eV_above_it_on_the_structures_mesh": [["B to 3 W; H to 1 W", 0.0], ["B to 3 W; H to 1 W", 0.08], ["B to 3 W; H to 1 W", 0.16]], "structure_Å": "B1 0.00 0.00 1.69; H2 0.33 1.29 1.88; O3 -0.21 -0.49 2.96; H4 -0.35 -1.45 2.99; W(s) -1.30 -1.21 0.02; W(s) 0.55 1.39 0.06; W(s) 1.46 -1.21 0.03"}, "run_times": ["a search for a fragment's poses with the learned potential PET-MAD (68 atoms): 87 s on 16 vCPUs (AMD EPYC).", "relaxations with a learned potential, and not DFT (68 atoms): 14 s on one shared H100.", "rev-vdW-DF2 relaxation of a slab, 6 runs (64 to 68 atoms): 78 to 1,304 s each on 16 vCPUs (AMD EPYC, Intel Xeon).", "rev-vdW-DF2 single point on a slab, with a search for lower electronic states, 3 runs (64 to 68 atoms): 35 to 337 s each on 16 vCPUs (AMD EPYC).", "r²SCAN+rVV10 single point on a slab, with a search for lower electronic states, 2 runs (64 to 68 atoms): 196 to 325 s each on 16 vCPUs (Intel Xeon).", "optB88-vdW single point on a slab, with a search for lower electronic states, 2 runs (64 to 68 atoms): 75 to 93 s each on 16 vCPUs (AMD EPYC, Intel Xeon).", "RPBE single point on a slab, with a search for lower electronic states, 2 runs (64 to 68 atoms): 36 to 121 s each on 16 vCPUs (AMD EPYC, Intel Xeon).", "rev-vdW-DF2 force constants of an adsorbate by finite differences in the DFT code (68 atoms): 2,330 s on 16 vCPUs (Intel Xeon)."]}